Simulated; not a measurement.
{"formula": "RuIn3", "space_group": "P4_2/mnm", "property": "the gap and the moments in a hybrid functional", "method": {"name": "a hybrid functional, starting from the crystal as relaxed in r²SCAN", "program": "dft", "settings": {"hybrid": "r2SCANh"}, "run_in": "r²SCANh", "as_run": ["The DFT code calculated the crystal as relaxed in r²SCAN, with no atom moved, in r²SCANh, which has 10% exact exchange at every range, with the rest of exchange and correlation from r²SCAN."], "in_general": "Bands and any moments are made self-consistent in the hybrid from the ground state's magnetic order, with atoms held and without spin–orbit coupling. The less a crystal screens, the more exact exchange it needs. In our tests against 125 nonmagnetic solids' measured gaps, HSE06 was mostly nearer where PBE0 gave under 5 eV, which averaged 0.5 too wide. PBE0 was nearer above. Beyond 6.5 eV both fell short. The DFT code gives the levels and the moments, and our own scripts find the band edges among them."}, "notes": ["The DFT code calculated the crystal as relaxed in r²SCAN, with no atom moved, in r²SCANh, which has 10% exact exchange at every range, with the rest of exchange and correlation from r²SCAN."], "values": {"band_gap_by_r²SCANh_in_eV": 0.74}, "structure": {"cell": {"a": 7.023, "c": 7.298}, "sites": [["Ru", "4f", 0.1561, 0.1561, 0], ["In", "4c", 0, 0.5, 0], ["In", "8j", 0.3449, 0.3449, 0.2636]], "relaxed_in": "r²SCAN", "starting_structure": "a calculated one from the Materials Project"}, "notes_on_the_results": {"notes": ["Band gap (r²SCANh): 0.74 eV, indirect, from a point near k = (0.46, 0.42, 0.5) to a point near k = (0, 0, 0.4). The least direct gap is 1.21 eV, at a point near k = (0.4, 0.4, 0). r²SCAN's own gap is 0.39 eV, and its least direct gap is 0.77 eV. Here k is in the reciprocal axes of the conventional cell."]}, "run_times": {"this_calculation": ["r²SCANh single point (16 atoms, 54 k-points): 26 s on 16 vCPUs (AMD EPYC).", "r²SCANh single point with band energies (16 atoms, 54 k-points, bands at 10 k-points): 80 s on 16 vCPUs (AMD EPYC).", "Together these used 28 vCPU-minutes."]}}